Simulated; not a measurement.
{"formula": "DyRu4B4", "space_group": "I4_1/acd", "property": "Mössbauer parameters", "of": {"nucleus": "99Ru"}, "method": {"name": "r²SCAN", "program": "our DFT code", "known_error": "In our tests its isomer shifts missed 11 measured ones by 0.06 mm/s on average, of a range of 1.9."}, "notes": ["The parameters are for atoms at rest. Velocities are for the γ ray of 89.4 keV. The coupling is eQVzz, for the excited level's tabulated quadrupole moment Q of +231 mb (Stone, IAEA, INDC(NDS)-0833, 2021).", "The isomer shift is against Ru metal, from the density at the nucleus by a straight line that is fitted to the measured shifts of 11 sites. Four of those are complex ions, which we calculated in salts of our own choice. We haven't compared this nucleus's calculated couplings with measured ones. Any hyperfine field from the 4f moments of Dy is left out.", "Where the asymmetry is near 1, the signs and Vzz's axis say little.", "The remaining notes are on the crystal's structure and ground state.", "Dy is calculated as trivalent, with its 4f electrons held in the core, so their moment and levels are left out. Its PAW file is pslibrary's, regenerated with an added f projector that was set by agreement with VASP."], "values": {"sites": {"Ru": {"isomer_shift_mm_per_s": -0.22, "quadrupole_coupling_mm_per_s": -0.44, "Vzz_1e21_V_per_m2": -5.67, "asymmetry": 0.87, "Vzz_axis": "towards a neighbouring B"}}}, "structure": {"origin_choice": 2, "cell": {"a": 7.441, "c": 14.978}, "sites": [["Dy", "8b", 0, 0.25, 0.125], ["Ru", "32g", 0.1153, 0.1018, 0.4366], ["B", "32g", 0.1411, 0.0828, 0.2936]], "relaxed_in": "r²SCAN", "starting_structure": "a calculated one from the Materials Project"}, "ground_state": {"method": "r²SCAN", "program": "our DFT code", "energy_above_hull_meV_per_atom": 0, "magnetic_order_without_4f_moments": "none"}, "notes_on_the_results": {"notes": ["By Löwdin's projections, Ru's d orbitals hold 7.21 electrons, and dxy + dx²−y² − (dxz + dyz)/2 − dz² is +0.10, with z along the axis of Vzz. These counts move charge from anions to cations, so they compare only between sites with like neighbours, and to about 0.03 electron. A positive imbalance makes Vzz more positive, but uneven p orbitals, which aren't counted, often outweigh it."]}, "run_times": {"this_property": ["Our DFT code, r²SCAN single point with electric field gradients, 2 runs (36 atoms): 15 s (245 k-points) and 15 s (147 k-points) on 16 vCPUs (AMD EPYC).", "Our DFT code, r²SCAN single point (36 atoms, 245 k-points): 25 s on 16 vCPUs (AMD EPYC).", "Together these used 15 vCPU-minutes."]}}